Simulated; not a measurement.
{"formula": "NbV6Mo3", "space_group": "P2_1/m", "property": "relaxed structure and formation energy", "method": {"name": "r²SCAN", "program": "dft", "known_error": "On magnetic metals in our tests, it missed measured formation enthalpies by 0.08 eV per atom and volumes by 2% on average. Its competing phases and elements may have used any of our builds. Put on one zero, their energies agreed within 0.13 meV per atom in nine of ten, but about one magnetic run in fifty ended in another state."}, "notes": ["A learned potential took the relaxation's first steps, and DFT finished it. No distortion of lower symmetry was looked for, except any that an order of spins or orbitals brings, so the crystal may be unstable against one.", "The hull is built from a list of measured and predicted phases of these elements, in the same method. Most of those were relaxed by a learned potential and then loosely by DFT, which in a few left the potential's cell as it was.", "In our tests the cohesive energies of 22 transition metals missed by 0.4 eV per atom on average, and a compound carries its elements' errors in proportion.", "The states at the Fermi level are averaged over about 0.1 eV.", "A label such as V1 counts that element's sites, in the structure's order.", "The formation energy is relative to bcc Nb, bcc V and bcc Mo.", "Our list of phases has no other structure of this formula, so none was compared.", "r²SCAN can give a metal moments that are too large, or that the real one lacks, and can choose the wrong order."], "structure": {"cell": {"a": 7.512, "b": 4.305, "c": 9.259, "beta": 105.52}, "sites": [["Nb", "2e", 0.0512, 0.25, 0.3965], ["V", "2e", 0.1598, 0.25, 0.7087], ["V", "2e", 0.3521, 0.25, 0.2959], ["V", "2e", 0.5519, 0.25, 0.9029], ["V", "2e", 0.7392, 0.25, 0.4974], ["V", "2e", 0.8518, 0.25, 0.7988], ["V", "2e", 0.9476, 0.25, 0.0944], ["Mo", "2e", 0.2448, 0.25, 0.003], ["Mo", "2e", 0.4545, 0.25, 0.603], ["Mo", "2e", 0.6483, 0.25, 0.1968]], "relaxed_in": "r²SCAN", "before_relaxation": {"source": "a calculated one from the Alexandria database", "space_group": "P2_1/m", "cell": {"a": 7.547, "b": 4.354, "c": 9.219, "beta": 105.1}, "sites": [["Nb", "2e", 0.0509, 0.25, 0.3964], ["V", "2e", 0.1584, 0.25, 0.7086], ["V", "2e", 0.3509, 0.25, 0.2957], ["V", "2e", 0.5517, 0.25, 0.9016], ["V", "2e", 0.7409, 0.25, 0.4984], ["V", "2e", 0.8518, 0.25, 0.7984], ["V", "2e", 0.9485, 0.25, 0.0944], ["Mo", "2e", 0.2455, 0.25, 0.0032], ["Mo", "2e", 0.4535, 0.25, 0.6027], ["Mo", "2e", 0.6488, 0.25, 0.1973]]}}, "values": {"formation_energy_eV_per_atom": -0.067, "energy_above_hull_meV_per_atom": 41, "cohesive_energy_eV_per_atom": 5.2, "band_gap_eV": 0.0, "states_at_fermi_level_per_eV_per_atom": 0.99, "unenhanced_sommerfeld_coefficient_mJ_per_K2_per_mol_of_atoms": 2.33, "density_g_per_cm3": 7.9, "volume_Å3_per_atom": 14.43, "magnetic_order": "ferromagnetic", "kind_of_order_is_decided_in_this_method": true, "net_moment_μB_per_formula_unit": 1.53, "dimensions_of_bonding": 3, "is_polar": false, "nearest_neighbours_Å": {"V–Mo": 2.58, "V–V": 2.64, "Nb–V": 2.67}, "neighbours": {"Nb": "10 V at 2.67 to 3.02 Å, 2 Mo at 3.10 and 3.12 Å and 2 Nb at 3.11 Å", "V1": "4 Mo (2 at 2.61, 1 at 2.63 and 1 at 2.65 Å), 7 V (1 at 2.66 and 6 at 3.01 to 3.24 Å) and 3 Nb (2 at 2.70 and 1 at 2.79 Å)", "V2": "5 Mo at 2.61 to 2.74 Å, 8 V (2 at 2.65 and 6 at 3.01 to 3.11 Å) and 1 Nb at 2.67 Å", "V3": "7 Mo at 2.62 to 2.71 Å and 7 V (1 at 2.68 and 6 at 3.01 to 3.04 Å)", "V4": "4 Mo (1 at 2.58, 2 at 2.63 and 1 at 2.68 Å), 7 V at 2.69 to 3.24 Å and 3 Nb (2 at 2.69 and 1 at 2.75 Å)", "V5": "8 V at 2.64 to 2.69 Å, 2 Nb at 3.02 Å and 4 Mo (2 at 3.04 and 2 at 3.05 Å)", "V6": "4 Mo (1 at 2.59, 2 at 2.62 and 1 at 2.66 Å), 9 V (3 at 2.64 to 2.66 and 6 at 3.01 to 3.11 Å) and 1 Nb at 2.70 Å", "Mo1": "11 V (8 at 2.59 to 2.71 and 3 at 3.04 to 3.05 Å) and 3 Mo at 3.08 Å", "Mo2": "9 V at 2.58 to 3.05 Å, 4 Mo at 3.07 Å and 1 Nb at 3.12 Å", "Mo3": "8 V at 2.61 to 2.68 Å, 5 Mo (2 at 3.07 and 3 at 3.08 Å) and 1 Nb at 3.10 Å"}, "lowest_mixture_of_other_formulas": [{"formula": "V3Mo2", "space_group": "R-3m", "share_of_atoms": 0.7, "formation_energy_eV_per_atom": -0.121, "structure_is_by_analogy": true}, {"formula": "NbV2", "space_group": "P6_3/mmc", "share_of_atoms": 0.18, "formation_energy_eV_per_atom": -0.063, "structure_is_by_analogy": true}, {"formula": "Nb2V3Mo", "space_group": "R-3m", "share_of_atoms": 0.12, "formation_energy_eV_per_atom": -0.1, "structure_is_from": "Alexandria"}], "energy_above_that_mixture_meV_per_atom": 41}, "run_times": {"relaxation_and_ground_state": ["The learned potential PET-OMat, first guess at the structure, which DFT may not use (20 atoms): 8 s on 4 vCPUs (AMD EPYC).", "r²SCAN single point (20 atoms, 36 k-points, spin-polarised): 52 s on 4 vCPUs (Intel Xeon).", "r²SCAN single point, 22 runs: from 9 s (20 atoms, 120 k-points, light settings) to 2.8 min (40 atoms, 168 k-points, spin-polarised) on 16 vCPUs, summing to 21 min.", "r²SCAN relaxation, 4 runs (20 atoms, spin-polarised, 5 steps): from 53 s to 2.6 min (both of those: 140 k-points) on 16 vCPUs (Intel Xeon), summing to 7.7 min.", "r²SCAN single point with band energies (20 atoms, 336 k-points, bands at 234 k-points, spin-polarised): 2.8 min on 16 vCPUs (Intel Xeon).", "Together these used 8.4 vCPU-hours."]}}